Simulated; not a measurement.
{"formula": "Er5Co4Si14", "space_group": "P2_1/c", "property": "Bader charges", "method": {"name": "r²SCAN, with Bader's analysis of the density", "program": "our DFT code", "known_error": "In our tests on ten compounds of lanthanides with 4f in the core, our DFT code's charge on the lanthanide was 0.03 to 0.08 e higher than VASP's, and no other element's differed by more."}, "notes": ["Sites are numbered by element in the order of the structure's list, and are given only where an element's atoms differ by 0.05 e or more.", "A Bader charge is not an oxidation state: in a salt it's usually smaller, and in an alloy it also counts how the atoms share the space.", "Our own script averages the atoms' charges, and gives any maximum of the density on a bond between two like atoms of a non-metal or metalloid to those atoms.", "Electrons between the atoms, as in an electride, count as an atom's unless the density has a maximum there.", "The remaining notes are on the crystal's structure and ground state.", "Er is calculated as trivalent, with its 4f electrons held in the core, so their moment and levels are left out. Its PAW file is pslibrary's, regenerated with an added f projector that was set by agreement with VASP.", "r²SCAN can give a metal moments that are too large, or that the real one lacks, and can choose the wrong order."], "caution": "The crystal's structure or ground state is in some doubt; see the notes after the results.", "values": {"mean_charges_e": {"Er": 1.55, "Co": -0.67, "Si": -0.36}, "charges_of_unlike_sites_e": {"Co1": -0.49, "Co2": -0.85, "Si1": 0.03, "Si2": -0.2, "Si3": -0.2, "Si4": -0.18, "Si5": -0.2, "Si6": -0.81, "Si7": -1.0}, "mean_basin_volumes_Å3": {"Er": 14.7, "Co": 13.3, "Si": 16.9}}, "structure": {"cell": {"a": 12.331, "b": 7.755, "c": 7.686, "beta": 98.72}, "sites": [["Er", "2a", 0, 0, 0], ["Er", "4e", 0.3635, 0.2476, 0.3419], ["Er", "4e", 0.3638, 0.7491, 0.3391], ["Co", "4e", -0.0003, 0.1277, 0.6286], ["Co", "4e", 0.2483, -0.0002, 0.0601], ["Si", "4e", 0, 0.1638, 0.3364], ["Si", "4e", 0.1763, 0.2261, 0.5495], ["Si", "4e", 0.1764, 0.7259, 0.0373], ["Si", "4e", 0.1766, 0.0059, 0.7683], ["Si", "4e", 0.1769, 0.506, 0.8175], ["Si", "4e", 0.4388, 0.0003, 0.1077], ["Si", "4e", 0.4442, 0.0004, 0.614]], "relaxed_in": "r²SCAN", "starting_structure": "a measured one from the Crystallography Open Database"}, "ground_state": {"method": "r²SCAN", "program": "our DFT code", "energy_above_hull_meV_per_atom": 0, "magnetic_order_without_4f_moments": "ferromagnetic", "kind_of_order_is_decided_in_this_method": false}, "notes_on_the_results": {"notes": ["The remaining notes are on the crystal's structure and ground state.", "The magnetic order is undecided, since the lowest states are too close to rank with confidence."]}, "run_times": {"this_property": ["Our DFT code, r²SCAN single point with Bader charges (46 atoms, 140 k-points, spin-polarised): 5.8 min on 16 vCPUs (AMD EPYC)."]}}